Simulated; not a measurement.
{"title": "AsH₃(g) + CH₃* → AsH₂* + CH₄(g), at a surface In atom on InSb(110)", "sort": "exchange with a surface group", "process": "epitaxy on InSb from the vapour, or its doping, pretreatment or contamination", "equation": "AsH₃(g) + CH₃* → AsH₂* + CH₄(g)", "surface": "InSb(110): unreconstructed, and the face of cleavage rather than the usual one of growth. It is clean but for the reacting site. The site is two bonded surface atoms (In and Sb), of which the first bears CH₃ and the second H. The step takes place at the first of those two atoms. In the equation, * marks a group on the surface.", "molecules": ["arsine"], "series": [{"series": "exchange with a surface group, as the crystal changes (reaction: AsH₃(g) + CH₃* → AsH₂* + CH₄(g); face: (110); cover of the other sites: none; other atom's group: H)", "what_changes": "the crystal", "here": "InSb, at a surface In atom"}, {"series": "exchange with a surface group, as the reaction changes (crystal: InSb; face: (110); cover of the other sites: none; other atom's group: H; at a surface In atom)", "what_changes": "the reaction", "here": "AsH₃(g) + CH₃* → AsH₂* + CH₄(g)"}], "method": {"slab": "The slab has 5 atomic layers, and was built at the bulk's r²SCAN+rVV10 lattice constants. Its lowest layer is held, as is the underside's ending of H. The top's reconstruction and cover were chosen, and weren't tested against others. For this record DFT relaxed all but the 24 held atoms of the slab's 77 (In₃₀Sb₃₀CH₁₆), in a periodic cell of 13.83 by 13.04 Å at 90° (1.80 nm²) that is 30 Å high.", "dft": "Plane-wave PAW DFT in our DFT code, with a cutoff of 510 eV (around which the plane waves fade out), a 2×2 mesh of k-points shifted from Γ by 0.5 and 0.5 of a step, Gaussian smearing of 0.02 eV and a dipole correction. Each gas is one molecule in a box, at the same cutoff. Structures were converged on r²SCAN+rVV10's own forces, to 0.03 eV/Å unless a doubt says otherwise, by our optimiser, in which a learned potential only chooses the next point. Each energy is then a single point with a search for lower electronic states, magnetic ones included. The values in HSE06-D3(BJ), rev-vdW-DF2, RPBE and ωB97M-V are such single points on r²SCAN+rVV10's structures, and not those methods' own minima or saddles. RPBE has no dispersion term, so can put a state that dispersion binds, as it does a large adsorbed molecule, far too high.", "search": "Paths were searched with the potential PET-MAD (PET-MAD-S 1.6, learned from r²SCAN without spin), with D3(BJ) added. From 1 choice of reacting atoms it relaxed 144 poses with the bonds half made, tried to climb from 17 of them to saddles, and drove the bonds from 10 other starts, and found 10 paths, repeats included. 3 of the lowest paths were then tried in DFT. The record gives one that runs downhill from the gas if there is one, and otherwise the lowest, preferring those without side reactions. Each saddle has a negative curvature in DFT, and was followed down on both sides. A lower path, or another reaction altogether, may exist. Any barrier between the gas and the path's start wasn't searched for in DFT.", "zero_point_terms": "They are harmonic, from the vibrations of 13 atoms at and around the reacting bonds, with all the others held. Each is for r²SCAN+rVV10's own states, and needn't suit a method whose value is between others.", "warnings": "The optimiser's points go through the program's interface for dynamics, which can warn of a trajectory's energy whenever the search jumps to an unrelated structure. A real change of electronic state at a given structure shows against its single point, and is then listed as a doubt."}, "known_errors": ["This sort of step hasn't been checked against measurements. Where 17 of our saddles' energies from the gas were set against experiments, mostly for small molecules on silicon and metals, r²SCAN+rVV10 was off by 0.38 eV on average (70% of their mean size), and too low in 16. On the same structures the error was 0.30 eV (55%) in rev-vdW-DF2, 0.28 eV (51%) in RPBE.", "In 94 random steps of this kind, a second search with two to four times the tries found a path more than 0.1 eV lower, or one with no barrier, in 6, where barriers averaged 1.0 eV. Six slower ones hadn't ended, and neither search can find a mechanism that wasn't among its routes.", "On our structures, mostly of non-metals, VASP's single points repeated 133 of r²SCAN+rVV10's barriers to 0.008 eV on average (1% of their mean size), and 159 reaction energies to 0.012 eV (1%). A finer k-mesh moved such values by under 0.01 eV on average (under 1%), and by 0.17 eV at most.", "Energies are electronic ones, extrapolated to no smearing, with no zero-point, thermal or entropy terms and no spin–orbit coupling. They hold for this slab and coverage, and the slab's size wasn't varied for this case."], "reacting_bonds": {"site_and_mechanism": "the molecule's H atom bonds to the surface group's C atom, and the rest of the molecule stays on the surface", "bonds_to_form": ["H79–C74"], "bonds_to_break": ["As78–H79", "In8–C74"], "pairs_that_the_search_drew_together": ["As78–In8"]}, "outcome": "One saddle was found on the path.", "values": [{"quantity": "barrier", "definition": "The energy of the saddle less that of the path's start.", "eV": {"r²SCAN+rVV10": 0.96, "HSE06-D3(BJ)": 1.02, "rev-vdW-DF2": 0.95, "RPBE": 1.07, "ωB97M-V": 1.25}, "agreement": "The slab's 4 methods with dispersion span 0.30 eV, or 31% of r²SCAN+rVV10's value.", "zero_point_term_to_add_eV": {"r²SCAN+rVV10": -0.07}}, {"quantity": "saddle's energy from the gas", "definition": "The energy of the saddle less that of the reactants apart. It's negative where the saddle lies below the gas's level.", "eV": {"r²SCAN+rVV10": 0.38, "HSE06-D3(BJ)": 0.27, "rev-vdW-DF2": 0.5, "RPBE": 1.06, "ωB97M-V": 0.62}, "agreement": "The slab's 4 methods with dispersion agree on the sign, and span 0.35 eV, or 92% of r²SCAN+rVV10's value. RPBE, without dispersion, has the same sign as r²SCAN+rVV10.", "zero_point_term_to_add_eV": {"r²SCAN+rVV10": -0.02}}, {"quantity": "reverse barrier", "definition": "The energy of the saddle less that of the path's end.", "eV": {"r²SCAN+rVV10": 1.54, "HSE06-D3(BJ)": 1.57, "rev-vdW-DF2": 1.61, "RPBE": 1.78, "ωB97M-V": 1.73}, "agreement": "The slab's 4 methods with dispersion span 0.19 eV, or 12% of r²SCAN+rVV10's value.", "zero_point_term_to_add_eV": {"r²SCAN+rVV10": -0.12}}, {"quantity": "adsorption energy", "definition": "The energy of the path's start less that of the reactants apart. It's negative where the gas binds, before it reacts. Only places near the reacting sites were searched.", "eV": {"r²SCAN+rVV10": -0.58, "HSE06-D3(BJ)": -0.76, "rev-vdW-DF2": -0.45, "RPBE": -0.01, "ωB97M-V": -0.63}, "agreement": "The slab's 4 methods with dispersion agree on the sign, and span 0.31 eV, or 53% of r²SCAN+rVV10's value.", "zero_point_term_to_add_eV": {"r²SCAN+rVV10": 0.05}}, {"quantity": "reaction energy", "definition": "The energy of the products apart less that of the reactants apart. It's negative where the step releases energy. The surface after was relaxed from this path's end, and may not be in its lowest form.", "eV": {"r²SCAN+rVV10": -0.94, "HSE06-D3(BJ)": -1.03, "rev-vdW-DF2": -0.94, "RPBE": -0.86, "ωB97M-V": -0.84}, "agreement": "The slab's 4 methods with dispersion agree on the sign, and span 0.19 eV, or 20% of r²SCAN+rVV10's value. RPBE, without dispersion, has the same sign as r²SCAN+rVV10.", "zero_point_term_to_add_eV": {"r²SCAN+rVV10": 0.08}}, {"quantity": "reaction energy to the lowest product found", "definition": "The same equation's energy, to the lowest product of a separate search over sites and conformers, which a learned potential proposed and DFT relaxed. No path to that product was calculated. This case's series take this value. In it In8 is bonded to As78, Sb5, Sb20 and Sb4; As78 is bonded to H80, H81 and In8.", "eV": {"r²SCAN+rVV10": -1.17, "HSE06-D3(BJ)": -1.27, "rev-vdW-DF2": -1.14, "RPBE": -1.07, "ωB97M-V": -1.11}, "agreement": "The slab's 4 methods with dispersion agree on the sign, and span 0.16 eV, or 14% of r²SCAN+rVV10's value. RPBE, without dispersion, has the same sign as r²SCAN+rVV10."}, {"quantity": "reaction energy before anything leaves", "definition": "The energy of the path's end less that of the reactants apart.", "eV": {"r²SCAN+rVV10": -1.16, "HSE06-D3(BJ)": -1.3, "rev-vdW-DF2": -1.11, "RPBE": -0.72, "ωB97M-V": -1.11}, "agreement": "The slab's 4 methods with dispersion agree on the sign, and span 0.19 eV, or 16% of r²SCAN+rVV10's value. RPBE, without dispersion, has the same sign as r²SCAN+rVV10.", "zero_point_term_to_add_eV": {"r²SCAN+rVV10": 0.1}}, {"quantity": "desorption energy of what leaves", "definition": "The energy of the products apart less that of the path's end. It includes the surface's relaxation afterwards, and no barrier to it was searched for.", "eV": {"r²SCAN+rVV10": 0.22, "HSE06-D3(BJ)": 0.27, "rev-vdW-DF2": 0.16, "RPBE": -0.13, "ωB97M-V": 0.27}, "agreement": "The slab's 4 methods with dispersion agree on the sign, and span 0.11 eV, or 50% of r²SCAN+rVV10's value. RPBE, without dispersion, has the opposite sign to r²SCAN+rVV10.", "zero_point_term_to_add_eV": {"r²SCAN+rVV10": -0.03}}], "rate_constants": {"about": "log₁₀ of rates in s⁻¹ over one saddle at one site, by harmonic transition-state theory. Each takes its method's energies, and r²SCAN+rVV10's quantum vibrations of the atoms that the zero-point terms cover, with those under 50 cm⁻¹ raised to that. The spread is that of the methods with dispersion. It isn't the whole error, since tunnelling, other paths, anharmonic motion and the other atoms' entropy are left out. None is given where a barrier is too low for the theory, or from a molecule that the method binds by under 3kT. They haven't been checked against measurements, and aren't rates of growth or etching.", "tables": [{"of": "From the gas over the saddle. It's for a free site and an ideal gas at 1 Torr, and holds while adsorbed molecules mostly desorb again. None is given where they would mostly fill the site.", "rates": [{"celsius": 300, "log10_per_second": {"r²SCAN+rVV10": -1.9, "HSE06-D3(BJ)": -0.9, "rev-vdW-DF2": -3.0, "RPBE": -7.9, "ωB97M-V": -4.1}, "spread_in_decades": 3.2}, {"celsius": 400, "log10_per_second": {"r²SCAN+rVV10": -1.4, "HSE06-D3(BJ)": -0.5, "rev-vdW-DF2": -2.3, "RPBE": -6.5, "ωB97M-V": -3.2}, "spread_in_decades": 2.7}, {"celsius": 500, "log10_per_second": {"r²SCAN+rVV10": -0.9, "HSE06-D3(BJ)": -0.2, "rev-vdW-DF2": -1.7, "RPBE": -5.4, "ωB97M-V": -2.5}, "spread_in_decades": 2.3}]}, {"of": "From the path's start over the saddle. The molecule can desorb instead, so this doesn't rank gases by how readily they react.", "rates": [{"celsius": 300, "log10_per_second": {"r²SCAN+rVV10": 3.5, "HSE06-D3(BJ)": 3.0, "rev-vdW-DF2": 3.6, "RPBE": null, "ωB97M-V": 1.0}, "spread_in_decades": 2.6}, {"celsius": 400, "log10_per_second": {"r²SCAN+rVV10": 4.7, "HSE06-D3(BJ)": 4.2, "rev-vdW-DF2": 4.7, "RPBE": null, "ωB97M-V": 2.5}, "spread_in_decades": 2.2}, {"celsius": 500, "log10_per_second": {"r²SCAN+rVV10": 5.6, "HSE06-D3(BJ)": 5.1, "rev-vdW-DF2": 5.6, "RPBE": null, "ωB97M-V": 3.7}, "spread_in_decades": 1.9}]}, {"of": "Backwards from the path's end over the saddle. The molecule can desorb instead, so this doesn't rank gases by how readily they react.", "rates": [{"celsius": 300, "log10_per_second": {"r²SCAN+rVV10": -2.2, "HSE06-D3(BJ)": -2.4, "rev-vdW-DF2": null, "RPBE": null, "ωB97M-V": -3.9}}, {"celsius": 400, "log10_per_second": {"r²SCAN+rVV10": -0.4, "HSE06-D3(BJ)": -0.6, "rev-vdW-DF2": null, "RPBE": null, "ωB97M-V": -1.8}}, {"celsius": 500, "log10_per_second": {"r²SCAN+rVV10": null, "HSE06-D3(BJ)": 0.8, "rev-vdW-DF2": null, "RPBE": null, "ωB97M-V": -0.3}}]}]}, "states": {"about": "All of these are r²SCAN+rVV10's, unless a key names another method. An atom's number is its place in the cell, and a bonded neighbour is any atom within about 1.3 times the sum of the covalent radii, which at a saddle can be a mere contact. Energies count from the surface before the step, with any arriving gas far away. An imaginary wavenumber is from DFT's curvature along a direction that the optimiser's model gave, so its size is a lower limit. Stiff vibrations are the harmonic ones above 1300 cm⁻¹, of the atoms around the reacting bonds alone. A slab's gap and edges are those of the whole thin slab at its k-points, surface states and underside included, so they aren't the material's own. Those points omit Γ, so they can overstate even the slab's gap, and serve only to compare states. Where a molecule has no bound empty level, its LUMO is a state of its box. The dipole is the whole cell's, and is positive where its positive end is on top.", "in_order": [{"state": "the surface before the step", "is": "a minimum", "lengths_Å": {"In8–C74": 2.17}, "stiff_vibrations_per_cm": [1443, 1444, 1929, 3030, 3122, 3134], "bonded_neighbours_Å": {"In8": "C74 2.17, Sb5 2.83, Sb20 2.84, Sb4 2.97", "C74": "H75 1.09, H76 1.09, H77 1.09, In8 2.17"}, "bader_charges_e": {"In8": 0.76, "C74": -0.36}, "gap_eV": {"r²SCAN+rVV10": 1.49, "HSE06-D3(BJ)": 1.81}, "band_edges_from_the_vacuum_eV": {"r²SCAN+rVV10": {"highest_filled": -5.0, "lowest_empty": -3.51}, "HSE06-D3(BJ)": {"highest_filled": -5.14, "lowest_empty": -3.33}}, "dipole_e_Å": 0.28}, {"state": "the arriving gas", "is": "a molecule of AsH₃", "lengths_Å": {"As78–H79": 1.52}, "stiff_vibrations_per_cm": [2189, 2204, 2204], "bonded_neighbours_Å": {"As78": "H81 1.52, H80 1.52, H79 1.52", "H79": "As78 1.52"}, "bader_charges_e": {"As78": 0.75, "H79": -0.25}, "homo_lumo_gap_eV": {"r²SCAN+rVV10": 6.79, "HSE06-D3(BJ)": 6.85}}, {"state": "the path's start", "is": "a minimum", "energy_eV": -0.58, "lengths_Å": {"H79–C74": 3.2, "As78–H79": 1.5, "In8–C74": 2.18, "As78–In8": 4.69}, "bonded_neighbours_Å": {"In8": "C74 2.18, Sb5 2.82, Sb20 2.85, Sb4 2.96", "C74": "H75 1.09, H76 1.09, H77 1.09, In8 2.18", "As78": "H79 1.50, H80 1.51, H81 1.51, In9 2.90", "H79": "As78 1.50"}, "bader_charges_e": {"In8": 0.75, "C74": -0.37, "As78": 0.7, "H79": -0.2, "sum over the atoms from the gas": 0.08}, "gap_eV": {"r²SCAN+rVV10": 1.51, "HSE06-D3(BJ)": 1.83}, "dipole_e_Å": 0.56, "other_bonds_since_the_reactants": "In9–As78 formed"}, {"state": "the saddle", "is": "a saddle", "energy_eV": 0.38, "lengths_Å": {"H79–C74": 1.49, "As78–H79": 1.8, "In8–C74": 2.38, "As78–In8": 3.73}, "angles_deg": {"As78–H79–C74": 164, "In8–C74–H79": 73}, "imaginary_wavenumber_per_cm": 1185, "bonded_neighbours_Å": {"In8": "C74 2.38, Sb5 2.79, Sb20 2.82, Sb4 2.95", "C74": "H76 1.09, H77 1.09, H75 1.10, In8 2.38", "As78": "H81 1.51, H80 1.51, H79 1.80, In9 2.71", "H79": "As78 1.80"}, "bader_charges_e": {"In8": 0.72, "C74": -0.41, "As78": 0.28, "H79": 0.14}, "gap_eV": {"r²SCAN+rVV10": 1.53, "HSE06-D3(BJ)": 1.85}, "dipole_e_Å": 0.44, "other_bonds_since_the_reactants": "In9–As78 formed"}, {"state": "the path's end", "is": "a minimum", "energy_eV": -1.16, "lengths_Å": {"H79–C74": 1.09, "As78–H79": 3.4, "In8–C74": 3.24, "As78–In8": 5.39}, "bonded_neighbours_Å": {"In8": "Sb5 2.74, Sb20 2.78, Sb4 2.87", "C74": "H76 1.09, H77 1.09, H79 1.09, H75 1.09", "As78": "H80 1.52, H81 1.52, In9 2.65", "H79": "C74 1.09"}, "bader_charges_e": {"In8": 0.54, "C74": -0.03, "As78": 0.23, "H79": 0.0}, "gap_eV": {"r²SCAN+rVV10": 1.5, "HSE06-D3(BJ)": 1.82}, "dipole_e_Å": 0.23, "other_bonds_since_the_reactants": "In9–As78 formed"}, {"state": "the surface after the step", "is": "a minimum", "lengths_Å": {"As78–In8": 5.44}, "stiff_vibrations_per_cm": [1941, 2143, 2164], "bonded_neighbours_Å": {"In8": "Sb5 2.74, Sb20 2.78, Sb4 2.87", "As78": "H80 1.52, H81 1.52, In9 2.65"}, "bader_charges_e": {"In8": 0.49, "As78": 0.24}, "gap_eV": {"r²SCAN+rVV10": 1.47, "HSE06-D3(BJ)": 1.79}, "band_edges_from_the_vacuum_eV": {"r²SCAN+rVV10": {"highest_filled": -5.12, "lowest_empty": -3.65}, "HSE06-D3(BJ)": {"highest_filled": -5.26, "lowest_empty": -3.47}}, "dipole_e_Å": 0.15, "other_bonds_since_the_reactants": "In9–As78 formed"}, {"state": "the leaving gas", "is": "a molecule of CH₄", "lengths_Å": {"H79–C74": 1.09}, "bonded_neighbours_Å": {"C74": "H76 1.09, H79 1.09, H75 1.09, H77 1.09", "H79": "C74 1.09"}, "bader_charges_e": {"C74": 0.02, "H79": 0.0}, "homo_lumo_gap_eV": {"r²SCAN+rVV10": 9.73, "HSE06-D3(BJ)": 10.18}}]}, "structures": {"about": "Positions in Å of the reacting groups and the atoms that hold them, with the vacuum along +z. The slab is periodic in its plane, so two bonded atoms may be printed a cell apart. The minima and saddles are r²SCAN+rVV10's.", "the path's start": "Sb4 2.39 4.94 16.45; Sb5 6.91 4.51 16.97; In8 4.90 6.47 16.78; In9 9.17 6.04 16.30; Sb20 4.64 7.98 14.38; C74 4.56 7.74 18.52; H75 3.52 8.06 18.53; H76 4.79 7.19 19.43; H77 5.20 8.62 18.45; As78 9.02 7.75 18.64; H79 7.67 8.17 19.16; H80 9.71 9.08 18.79; H81 9.51 7.13 19.91", "the saddle": "Sb4 2.40 4.98 16.45; Sb5 6.98 4.37 16.92; In8 5.03 6.33 16.56; In9 9.19 6.12 16.47; Sb20 4.66 8.04 14.34; C74 4.76 7.78 18.43; H75 3.71 7.75 18.09; H76 4.78 7.34 19.43; H77 4.98 8.85 18.47; As78 8.01 7.56 18.44; H79 6.23 7.61 18.22; H80 8.55 8.83 19.06; H81 8.14 6.68 19.66", "the path's end": "Sb4 2.29 4.97 16.41; Sb5 7.01 4.48 17.00; In8 4.94 6.06 16.14; In9 9.22 6.30 16.74; Sb20 4.66 8.10 14.28; C74 4.99 7.89 18.81; H75 4.09 7.91 18.19; H76 5.09 6.93 19.30; H77 4.89 8.68 19.56; As78 9.22 8.00 18.77; H79 5.87 8.10 18.21; H80 10.74 7.92 18.86; H81 9.07 6.84 19.75"}, "run_times": ["relaxations with the learned potential PET-MAD and D3(BJ) (77 atoms): 34 s on 8 vCPUs (AMD EPYC).", "search for the step's paths with the learned potential PET-MAD and D3(BJ), 2 runs (81 atoms): 1,152 to 1,527 s each on 16 vCPUs (AMD EPYC, Intel Xeon).", "r²SCAN+rVV10 relaxation in our DFT code, with the learned potential PET-MAD choosing the steps, 11 runs (76 to 81 atoms): 78 to 284 s each on 16 vCPUs (AMD EPYC, Intel Xeon).", "r²SCAN+rVV10 single point in our DFT code, with a search for lower electronic states, 14 runs (76 to 81 atoms): 130 to 655 s each on 16 vCPUs (AMD EPYC, AMD EPYC 9755, Intel Xeon, Intel Xeon 6975P-C).", "r²SCAN+rVV10 relaxation of a molecule in our DFT code, with the learned potential PET-MAD choosing the steps, 2 runs (4 to 5 atoms): 14 to 18 s each on 8 vCPUs (AMD EPYC).", "r²SCAN+rVV10 single point of a molecule in our DFT code, with a search for lower electronic states, 2 runs (4 to 5 atoms): 15 to 27 s each on 8 vCPUs (AMD EPYC, AMD EPYC 9755).", "r²SCAN+rVV10 search for saddles and their ends in our DFT code, with the learned potential PET-MAD choosing the steps (81 atoms): 2,046 s on 16 vCPUs (Intel Xeon).", "rev-vdW-DF2 single point of a molecule in our DFT code, with a search for lower electronic states, 2 runs (4 to 5 atoms): 11 to 13 s each on 8 vCPUs (AMD EPYC, AMD EPYC 9755).", "RPBE single point of a molecule in our DFT code, with a search for lower electronic states, 2 runs (4 to 5 atoms): 7 s each on 8 vCPUs (AMD EPYC, AMD EPYC 9755).", "HSE06-D3(BJ) single point of a molecule in our DFT code, with a search for lower electronic states, 2 runs (4 to 5 atoms): 12 to 15 s each on 8 vCPUs (AMD EPYC, AMD EPYC 9755).", "ωB97M-V single point of a molecule in our DFT code, with a search for lower electronic states, 2 runs (4 to 5 atoms): 31 to 36 s each on 8 vCPUs (AMD EPYC).", "rev-vdW-DF2 single point in our DFT code, with a search for lower electronic states, 2 runs (76 to 77 atoms): 87 to 353 s each on 16 vCPUs (AMD EPYC, Intel Xeon).", "RPBE single point in our DFT code, with a search for lower electronic states, 2 runs (76 to 77 atoms): 177 to 396 s each on 16 vCPUs (Intel Xeon).", "HSE06-D3(BJ) single point in our DFT code, with a search for lower electronic states, 2 runs (76 to 77 atoms): 28 to 37 s each on one H100.", "ωB97M-V single point in our DFT code, with a search for lower electronic states, 2 runs (76 to 77 atoms): 106 to 113 s each on one H100.", "rev-vdW-DF2 single points on 4 structures in our DFT code, with a search for lower electronic states (81 atoms): 1,271 s on 16 vCPUs (Intel Xeon).", "RPBE single points on 4 structures in our DFT code, with a search for lower electronic states (81 atoms): 485 s on 16 vCPUs (AMD EPYC).", "HSE06-D3(BJ) single points on 4 structures in our DFT code, with a search for lower electronic states (81 atoms): 162 s on one H100.", "ωB97M-V single points on 4 structures in our DFT code, with a search for lower electronic states (81 atoms): 427 s on one H100.", "r²SCAN+rVV10 force constants by finite differences in our DFT code, 5 runs (76 to 81 atoms): 2,009 to 5,798 s each on 16 vCPUs (AMD EPYC, Intel Xeon).", "r²SCAN+rVV10 force constants by finite differences in our DFT code, 2 runs (4 to 5 atoms): 38 to 72 s each on 8 vCPUs (AMD EPYC, AMD EPYC 9755).", "search for the lowest product with the learned potential PET-MAD and D3(BJ), 2 runs (81 atoms): 112 to 139 s each on 16 vCPUs (Intel Xeon)."]}